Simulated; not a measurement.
{"formula": "K2Mo2O7", "space_group": "P-1", "property": "the electronic and static permittivities, Born charges and optical vibrations at Γ", "method": {"name": "the dielectric response, starting from the crystal as relaxed in revPBE", "program": "our DFT code", "run_in": "revPBE", "as_run": ["Our DFT code calculated the response to a field and the vibrations at Γ by perturbation theory in revPBE, for the relaxed crystal."], "by_quantity": ["birefringence: revPBE, of the electrons alone, at long wavelengths; in size", "refractive index: revPBE, of the electrons alone, at long wavelengths"], "in_general": "Perturbation theory gives the electronic permittivity and, except in most magnets, the Born charges. Where it can't take the ground state's functional, another stands in. Harmonic vibrations give the ions' part. Against measurements, r²SCAN's electronic permittivity was typically 5% off (HSE06's 2%), at worst 31% high or 66% low, and the top frequency 3%. Across 120 crystals, r²SCAN's static permittivity was typically 4% off below 20, and 21% above. Our DFT code gives the electrons' response and force constants. A repeat uses VASP. Our own scripts take slopes where runs give only forces or Berry phases, impose symmetry and sum rules, find the modes, and apply Gonze and Lee's formulas."}, "notes": ["Our DFT code calculated the response to a field and the vibrations at Γ by perturbation theory in revPBE, for the relaxed crystal."], "structure": {"cell": {"a": 7.493, "b": 7.653, "c": 7.918, "alpha": 76.03, "beta": 72.04, "gamma": 87.28}, "sites": [["K", "2i", 0.158, 0.2949, 0.3528], ["K", "2i", 0.2862, 0.8442, 0.0153], ["Mo", "2i", 0.2664, 0.3905, 0.7838], ["Mo", "2i", 0.3486, 0.842, 0.525], ["O", "2i", -0.0229, 0.6056, 0.1792], ["O", "2i", 0.1504, 0.9224, 0.6649], ["O", "2i", 0.2518, 0.7241, 0.4088], ["O", "2i", 0.3167, 0.2535, 0.9762], ["O", "2i", 0.36, 0.622, 0.7399], ["O", "2i", 0.369, 0.2957, 0.5927], ["O", "2i", 0.4551, 0.0444, 0.3521]], "relaxed_in": "revPBE", "starting_structure": "a measured one from the Crystallography Open Database"}, "values": {"electronic_permittivity": 2.85, "static_permittivity": 11.0, "refractive_index": 1.688, "birefringence": 0.216, "lowest_optical_vibration_at_Γ_in_cm⁻¹": 46, "highest_vibration_at_Γ_without_the_longitudinal_shift_in_cm⁻¹": 905, "highest_vibration_at_Γ_with_the_longitudinal_shift_in_cm⁻¹": 915}, "notes_on_the_results": {"notes": ["Electronic permittivity ε∞, with the ions held: principal values of 2.50, 2.81 and 3.23, with a mean of 2.85. Well below the gap and above the vibrations, the mean gives a refractive index of 1.688, and the birefringence is 0.216.", "Born charges in e, as means over directions, with their range over an element's sites: K +1.28 to +1.34, Mo +3.54 to +4.56, O −1.96 to −1.30.", "Static permittivity, with the ions free and the cell held: principal values of 7.50, 9.60 and 15.8, with a mean of 11.0. Of the 8.12 that the ions add to the mean, 2.22 comes from the vibration at 72 cm⁻¹ (kinetic energy 68% K and 24% O) and 0.98 from that at 74 cm⁻¹ (70% K, 16% Mo and 14% O). The lowest vibration that adds 0.1 or more is at 56 cm⁻¹ (75% K and 17% Mo), and adds 0.59. The polar vibrations' mean frequency, weighted by what each adds and taken over inverse squares, is 85 cm⁻¹.", "Optical vibrations at Γ, without the longitudinal shift, run from 46 to 905 cm⁻¹, and number 63. The lowest one's kinetic energy is 35% K, 34% Mo and 31% O, and the highest one's 89% O and 11% Mo. With the field that a long polar wave brings, the highest frequency in any direction is 915 cm⁻¹."]}, "run_times": {"this_calculation": ["Our DFT code, revPBE DFPT Γ-point phonons, permittivity and Born charges with their ground state (22 atoms, 3×3×3 k-mesh, further k-points of its own for the field's response): 94 s on 16 vCPUs (Intel Xeon)."]}}